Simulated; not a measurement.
{"formula": "C11H12N4", "space_group": "P-1", "property": "relaxed structure and formation energy", "method": {"name": "r²SCAN+rVV10", "program": "dft", "known_error": "On molecular and organic crystals with hydrogen in our tests, none with a Hubbard U, it put 14 formation energies 0.1 eV per atom below their measured enthalpies, and made volumes 5% too small, on average. Its competing phases and elements may have used any of our builds. Put on one zero, their energies agreed within 0.13 meV per atom in nine of ten, but about one magnetic run in fifty ended in another state."}, "notes": ["The hull is built from a list of measured and predicted phases of these elements, in the same method. Most of those were relaxed by a learned potential and then loosely by DFT, which in a few left the potential's cell as it was.", "The formation energy leaves out zero-point energy, which matters with so much hydrogen, and in our tests those of compounds rich in N–H bonds lay 0.06 to 0.19 eV per atom below their measured enthalpies.", "The cohesive energy is relative to free atoms, and not to free molecules.", "An organic compound can lie far above the hull and still keep, since its bonds change only over high barriers.", "The groups are judged by their atoms' distances, and leave out bonds to metals.", "A label such as C1 counts that element's sites, in the structure's order.", "The formation energy is relative to graphite, H₂ molecules and N₂ molecules.", "Our list of phases has no other structure of this formula, so none was compared.", "In a crystal of molecules, the gap in r²SCAN+rVV10 was typically 35 to 45% narrower than by G₀W₀ in our tests."], "structure": {"cell": {"a": 6.943, "b": 7.533, "c": 9.594, "alpha": 80.71, "beta": 85.61, "gamma": 85.59}, "sites": [["C", "2i", 0.1145, 0.242, 0.1387], ["C", "2i", 0.1506, 0.2934, -0.0071], ["C", "2i", 0.1525, 0.065, 0.2009], ["C", "2i", 0.2004, 0.5301, 0.5941], ["C", "2i", 0.2243, 0.1677, 0.9095], ["C", "2i", 0.2285, 0.937, 0.1177], ["C", "2i", 0.2648, 0.9886, 0.9708], ["C", "2i", 0.2768, 0.7507, 0.1771], ["C", "2i", 0.286, 0.4381, 0.4748], ["C", "2i", 0.3494, 0.2428, 0.5085], ["C", "2i", 0.3475, 0.8554, 0.8886], ["H", "2i", 0.0598, 0.3415, 0.2042], ["H", "2i", 0.0809, 0.4544, 0.6488], ["H", "2i", 0.1247, 0.4327, 0.9449], ["H", "2i", 0.1262, 0.0232, 0.3137], ["H", "2i", 0.1483, 0.6682, 0.5563], ["H", "2i", 0.2288, 0.166, 0.5605], ["H", "2i", 0.2532, 0.2067, 0.7966], ["H", "2i", 0.3095, 0.5307, 0.6707], ["H", "2i", 0.3783, 0.8904, 0.7753], ["H", "2i", 0.4003, 0.1899, 0.412], ["H", "2i", 0.4051, 0.5142, 0.1216], ["H", "2i", 0.4666, 0.2229, 0.5811], ["N", "2i", 0.2479, 0.6922, 0.3127], ["N", "2i", 0.3089, 0.5113, 0.3441], ["N", "2i", 0.3557, 0.6422, 0.0827], ["N", "2i", 0.3936, 0.6902, 0.9426]], "relaxed_in": "r²SCAN+rVV10", "before_relaxation": {"source": "a measured one from the Crystallography Open Database", "space_group": "P-1", "cell": {"a": 7.176, "b": 7.789, "c": 9.8, "alpha": 79.74, "beta": 84.4, "gamma": 83.53}, "sites": [["C", "2i", 0.1182, 0.223, 0.1451], ["C", "2i", 0.1516, 0.2749, 0.0038], ["C", "2i", 0.1561, 0.0509, 0.2056], ["C", "2i", 0.2077, 0.5332, 0.5896], ["C", "2i", 0.2234, 0.1549, 0.9218], ["C", "2i", 0.2308, 0.9268, 0.1232], ["C", "2i", 0.2649, 0.9792, 0.9805], ["C", "2i", 0.2778, 0.7429, 0.1817], ["C", "2i", 0.2846, 0.4381, 0.4738], ["C", "2i", 0.3412, 0.2462, 0.5103], ["C", "2i", 0.346, 0.8493, 0.8991], ["H", "2i", 0.076, 0.308, 0.201], ["H", "2i", 0.0996, 0.4801, 0.637], ["H", "2i", 0.125, 0.393, 0.9637], ["H", "2i", 0.131, 0.009, 0.3036], ["H", "2i", 0.1719, 0.6537, 0.5525], ["H", "2i", 0.2353, 0.1881, 0.5559], ["H", "2i", 0.254, 0.188, 0.823], ["H", "2i", 0.3021, 0.5269, 0.6538], ["H", "2i", 0.373, 0.881, 0.802], ["H", "2i", 0.3839, 0.1997, 0.427], ["H", "2i", 0.393, 0.531, 0.1218], ["H", "2i", 0.441, 0.2273, 0.5714], ["N", "2i", 0.2485, 0.6865, 0.3137], ["N", "2i", 0.3051, 0.5059, 0.3452], ["N", "2i", 0.3556, 0.6389, 0.0883], ["N", "2i", 0.3919, 0.6883, 0.949]]}}, "values": {"formation_energy_eV_per_atom": 0.018, "energy_above_hull_meV_per_atom": 234, "cohesive_energy_eV_per_atom": 4.87, "band_gap_eV": 2.21, "gap_is_direct": true, "least_direct_gap_eV": 2.21, "density_g_per_cm3": 1.35, "volume_Å3_per_atom": 9.12, "magnetic_order": "none", "covalent_groups_of_non_metals_per_formula_unit": {"C11H12N4": 1}, "dimensions_of_bonding": 0, "is_polar": false, "nearest_neighbours_Å": {"H–N": 1.02, "C–H": 1.08, "C–N": 1.29, "C–C": 1.38}, "neighbours": {"C1, C2, C3 and C5": "1 H at 1.08 Å and 2 C at 1.38 to 1.40 Å (C–C–C 120°)", "C4 and C10": "3 H at 1.09 to 1.10 Å and 1 C at 1.49 Å", "C6 and C7": "3 C at 1.40 to 1.45 Å", "C8": "2 N at 1.31 and 1.37 Å and 1 C at 1.45 Å", "C9": "1 N at 1.29 Å and 2 C at 1.49 Å", "C11": "1 H at 1.09 Å, 1 N at 1.29 Å and 1 C at 1.43 Å (N–C–C 123°)", "H1, H2, H3, H4, H5, H6, H7, H8, H9, H10 and H12": "1 C at 1.08 to 1.10 Å", "H11": "1 N at 1.02 Å, facing 1 N at 2.13 Å (N–H···N 138°)", "N1, N2 and N4": "1 C at 1.29 to 1.31 Å and 1 N at 1.35 to 1.39 Å (C–N–N 111 to 117°)", "N3": "1 H at 1.02 Å, 1 N at 1.35 Å and 1 C at 1.37 Å (N–N–C 127°)"}, "lowest_mixture_of_other_formulas": [{"formula": "NH3", "space_group": "P2_13", "share_of_atoms": 0.593, "formation_energy_eV_per_atom": -0.365, "structure_is_from": "the Materials Project"}, {"formula": "C", "share_of_atoms": 0.407}], "energy_above_that_mixture_meV_per_atom": 234}, "measured": ["Measured at 296 K: a = 7.176 Å, b = 7.789 Å, c = 9.800 Å, α = 79.74°, β = 84.40° and γ = 83.53° (Acta Crystallographica E, 2007; COD 2215335). The relaxed volume is 7.7% smaller. In the measured cell, the relaxed fractional coordinates put every atom but H within 0.17 Å of its measured place, and every H within 0.33 Å. A measured place of H is often rough, above all where it was found with X-rays, which hardly see H and put it too near the atom that it is bonded to."], "notes_on_the_results": {"notes": ["DFT reaches this structure both by itself and after a learned potential has taken the relaxation's first steps. No distortion of lower symmetry was looked for, except any that an order of spins or orbitals brings, so the crystal may be unstable against one.", "Its volume ends 8% smaller than in the measured structure from which it began. The calculation leaves out thermal and zero-point expansion.", "The strongest bonds, judged by their lengths, form separate C₁₁H₁₂N₄ groups, and the shortest contact between those is H–N at 2.13 Å. Between atoms other than H it is N–N at 2.97 Å.", "No moments survive from a start with parallel spins.", "The band gap is direct, at the zone-boundary point k = (0.5, 0.5, 0). The valence bands are as high at a point near k = (0.23, 0.45, 0.11), to within 0.01 eV. Here k is in the reciprocal axes of the conventional cell."]}, "run_times": {"relaxation_and_ground_state": ["The learned potential PET-MAD, first guess at the structure, which DFT may not use (54 atoms): 23 s on 4 vCPUs (Intel Xeon).", "r²SCAN+rVV10 single point, 2 runs (54 atoms, 18 k-points, spin-polarised): 12 s each on 16 vCPUs (AMD EPYC).", "r²SCAN+rVV10 relaxation, 5 runs (54 atoms): from 9 s (24 k-points, 2 steps) to 26 s (18 k-points, 14 steps) on 16 vCPUs (AMD EPYC), summing to 97 s.", "r²SCAN+rVV10 single point with band energies, 3 runs (54 atoms, 24 k-points): from 9 s (bands at 30 k-points) to 19 s (bands at 108 k-points) on 16 vCPUs (AMD EPYC), summing to 43 s.", "Together these used 45 vCPU-minutes."]}}